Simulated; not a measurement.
{"formula": "PbWO4", "space_group": "I4_1/a", "property": "the gap in a hybrid that is tuned to an exact condition in this crystal", "method": {"name": "an optimally tuned hybrid, starting from the crystal as relaxed in r²SCAN", "program": "Our DFT code; Quantum ESPRESSO 7.5 and the patched development version 8.0dev_s227 for the tuning; Wannier90 4.0.3", "run_in": "an optimally tuned hybrid with spin–orbit coupling", "in_general": "It is a PBE-based variant of Wing et al.'s hybrid (arXiv:2012.03278). Exact exchange has a share 1/ε∞ at long range. At short range it is tuned until removing an electron from a valence Wannier function costs its level's depth. Elements beyond Ni bring spin–orbit coupling. On 16 simple solids' measured cells, ours missed measured gaps by 0.13 eV on average, 0.4 at worst, allowing for omitted zero-point motion. Quantum ESPRESSO gives the energies, Wannier90 the function, pydefect the images' term and our DFT code the bands. Our own scripts find the share and the function's level and spread, and take spin–orbit coupling and off-mesh edges from a simpler hybrid.", "caveats": ["With r²SCAN's permittivity in place of a hybrid's, this version's gaps lay 0.1 eV under the published method's on average in 16 solids, and 0.3 eV under at most."]}, "notes": ["The crystal as relaxed in r²SCAN was calculated, with no atom moved, in a hybrid based on PBE whose share of exact exchange changes smoothly with the distance between electrons, from one value to another, and is half-way at 1.3 Å. That distance, set by a range parameter of 0.2 per bohr, is held fixed. Quantum ESPRESSO and Wannier90 tuned the share, and our DFT code gave the bands.", "The share at short range was tuned on a Wannier function of the topmost isolated valence bands (12 per formula unit), the one whose mean level was highest in a first trial. Its centre is at O, and its spread is 1.17 Å².", "None of the solids behind this hybrid's stated error has an element beyond Ba, so its error here may be larger."], "values": {"band_gap_by_the_optimally_tuned_hybrid_in_eV": 4.67, "excess_of_the_least_direct_gap_over_the_band_gap_by_the_optimally_tuned_hybrid_in_eV": 0.12, "tuned_share_of_exact_exchange_at_short_range_in_%": 22.5, "spread_of_the_Wannier_function_that_it's_tuned_on_in_Å²": 1.17}, "structure": {"origin_choice": 2, "cell": {"a": 5.482, "c": 12.029}, "sites": [["Pb", "4a", 0, 0.25, 0.125], ["W", "4b", 0, 0.25, 0.625], ["O", "16f", 0.1412, 0.0182, 0.7073]], "relaxed_in": "r²SCAN", "starting_structure": "a measured one from the Crystallography Open Database"}, "notes_on_the_results": {"notes": ["At long range the share is 21.9%, the inverse of the electronic permittivity, which by perturbation theory in r²SCAN is 4.57, the mean of the principal values 4.39, 4.66 and 4.66.", "In exact theory, taking an electron out of the highest filled level costs just that level's depth. A solid's bands are too spread out to show whether a hybrid obeys this, so it is asked of the function. In a cell of 60 atoms, with 0.47 eV added for the hole's periodic images, taking the electron out cost 0.02 eV more than the depth at a share of 22%, and 0.27 eV less than the depth at a share of 29%. A straight line through those gives the tuned share, 22.5%. An error of a tenth in the images' term would move that by 1.1 points.", "Band gap in the tuned hybrid, with spin–orbit coupling: 4.67 eV, indirect, from a point near k = (0.34, 0.4, 0) to a point near k = (0.46, 0, 0). The least direct gap is 4.80 eV, at a point near k = (0.46, 0, 0). Without the coupling the band gap is 4.94 eV. Here k is in the reciprocal axes of the conventional cell."]}, "run_times": {"this_calculation": ["Our DFT code, r²SCAN DFPT permittivity and Born charges with their ground state (12 atoms, 75 k-points, 144-point k-mesh for the field's response in a reduced basis): 1.9 min on 16 vCPUs (Intel Xeon).", "pydefect, image-charge correction: 2 s on 4 vCPUs (AMD EPYC).", "Our DFT code, PBE-based global hybrid single point with band energies (12 atoms, 32 k-points, bands at 5 k-points): 51 s on 16 vCPUs (AMD EPYC).", "Our DFT code, range-separated hybrid single point (12 atoms, 32 k-points): 27 s on 16 vCPUs (AMD EPYC).", "Our DFT code, PBE-based global hybrid+SOC single point with band energies (12 atoms, 32 k-points, bands at 3 k-points): 4.1 min on 16 vCPUs (AMD EPYC)."]}}